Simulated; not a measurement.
{"formula": "NiPt3Al4", "space_group": "R3", "property": "orbital make-up of the electronic states", "method": {"name": "r²SCAN, with Löwdin's projections of the states", "program": "our DFT code", "known_error": "In our tests on 61 crystals, our DFT code and VASP agreed within 0.05 eV on a centre and 1 point on a share nine times in ten, but another choice of orbitals often changes a share by 10 to 60% of itself, and typically moves a centre by 0.1 eV, or by 0.3 for an early metal's d and 0.7 for a metal's p."}, "notes": ["Our DFT code projects the states on free atoms' orbitals, made orthogonal by Löwdin's method, and our own script averages over energy, so counts and shares are approximate.", "A shell's centre is the mean energy of the middle 80% of its filled states, over all its element's atoms, and its marks are the means around their 10% and 90% points. Its count includes its share of the bonds, so a formally empty shell has one too.", "Energies are from the Fermi level, and states are counted down to −12 eV, or −17 for Al 3p. A shell may have gaps between its marks, so its centre is a mean and needn't be a level. Weight in a distant band can pull a mark far out, and the centre too.", "Densities of states are of both spins, and are converged to about 5%, except beside narrow peaks and in dips. Those at the Fermi level are averaged over about 0.1 eV, so beside a steep edge they take in its tail.", "The rest of the states lies in shells that aren't named, such as most elements' outer s, or in no orbital, as between the atoms. Most metals' empty p shells aren't projected on, so their neighbours' counts and shares take in part of that weight.", "These states are calculated without spin–orbit coupling, which would split Pt 5d."], "structure": {"cell": {"a": 6.816, "c": 8.335}, "sites": [["Ni", "3a", 0, 0, 0], ["Pt", "9b", 0.0337, 0.7625, 0.4667], ["Al", "3a", 0, 0, 0.6992], ["Al", "9b", 0.1039, 0.3938, 0.8993]], "relaxed_in": "r²SCAN", "starting_structure": "a calculated one from the Open Quantum Materials Database"}, "values": {"filled_shells": {"Ni 3d": {"electrons_per_atom": 9.0, "centre_eV": -1.67, "lower_mark_eV": -3.3, "upper_mark_eV": -0.8}, "Pt 5d": {"electrons_per_atom": 9.0, "centre_eV": -4.19, "lower_mark_eV": -6.3, "upper_mark_eV": -1.9}, "Al 3p": {"electrons_per_atom": 2.2, "centre_eV": -4.47, "lower_mark_eV": -8.5, "upper_mark_eV": -0.8}}, "states_at_the_fermi_level_per_eV_per_atom": 0.17, "mean_states_per_eV_per_atom_in_ranges_from_the_fermi_level": {"−1.5 to 0 eV": 0.62, "−0.3 to 0 eV": 0.4, "0 to 0.3 eV": 0.093, "0 to 1.5 eV": 0.18}, "shares_at_the_fermi_level_percent": {"Al 3p": 40, "Pt 5d": 25, "Ni 3d": 20, "the rest": 15}, "states_at_the_fermi_level_per_eV_per_atom_of_its_element": {"Ni 3d": 0.28, "Pt 5d": 0.11, "Al 3p": 0.13}}, "ground_state": {"method": "r²SCAN", "program": "our DFT code", "energy_above_hull_meV_per_atom": 12, "magnetic_order": "none"}, "notes_on_the_results": {"notes": ["Within 1.5 eV of the Fermi level the density of states, per eV and atom and averaged over about 0.1 eV, is highest (1.28) at the lower end of that range. Within 1.5 eV of the Fermi level it is lowest (0.077) at +0.30 eV."]}, "run_times": {"this_property": ["Our DFT code, r²SCAN single point with density of states (8 atoms, 8×8×8 k-mesh, 14×14×14 k-mesh for the density of states): 27 s on 16 vCPUs (AMD EPYC)."]}}